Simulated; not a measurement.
{"formula": "BaMgPd2", "space_group": "Pmmn", "property": "relaxed structure and formation energy", "method": {"name": "r²SCAN", "program": "dft", "known_error": "On alloys and other crystals with few anions or none in our tests, it missed measured formation enthalpies by 0.05 eV per atom and volumes by 1.5% on average. Its competing phases and elements may have used any of our builds. Put on one zero, their energies agreed within 0.13 meV per atom in nine of ten, but about one magnetic run in fifty ended in another state."}, "notes": ["A learned potential took the relaxation's first steps, and DFT finished it. No distortion of lower symmetry was looked for, except any that an order of spins or orbitals brings, so the crystal may be unstable against one.", "The hull is built from a list of measured and predicted phases of these elements, in the same method. Most of those were relaxed by a learned potential and then loosely by DFT, which in a few left the potential's cell as it was.", "In our tests the cohesive energies of 22 transition metals missed by 0.4 eV per atom on average, and a compound carries its elements' errors in proportion.", "The states at the Fermi level are averaged over about 0.1 eV.", "The formation energy is relative to bcc Ba, hcp Mg and fcc Pd (ferromagnetic in r²SCAN, unlike the real metal; the moments lower that metal by about 10 meV per Pd atom).", "Our list of phases has no other structure of this formula, so none was compared."], "values": {"formation_energy_eV_per_atom": -0.581, "energy_above_hull_meV_per_atom": 72, "cohesive_energy_eV_per_atom": 3.57, "band_gap_eV": 0.0, "states_at_fermi_level_per_eV_per_atom": 0.39, "unenhanced_sommerfeld_coefficient_mJ_per_K2_per_mol_of_atoms": 0.93, "density_g_per_cm3": 6.16, "volume_Å3_per_atom": 25.22, "magnetic_order": "none", "dimensions_of_bonding": 3, "is_polar": false, "nearest_neighbours_Å": {"Mg–Pd": 2.67, "Ba–Pd": 3.3}, "neighbours": {"Ba": "8 Pd (2 at 3.30, 4 at 3.46 and 2 at 3.48 Å) and 6 Mg (2 at 3.70, 2 at 3.90 and 2 at 3.95 Å)", "Mg": "6 Pd (4 at 2.67 and 2 at 2.68 Å) and 6 Ba (2 at 3.70, 2 at 3.90 and 2 at 3.95 Å)", "Pd": "3 Mg (2 at 2.67 and 1 at 2.68 Å), 3 Pd (1 at 2.82 and 2 at 2.87 Å) and 4 Ba (1 at 3.30, 2 at 3.46 and 1 at 3.48 Å)"}, "lowest_mixture_of_other_formulas": [{"formula": "BaPd", "space_group": "P6_3/mmc", "share_of_atoms": 0.5, "formation_energy_eV_per_atom": -0.589, "structure_is_from": "the Materials Project"}, {"formula": "MgPd", "space_group": "Pm-3m", "share_of_atoms": 0.5, "formation_energy_eV_per_atom": -0.717, "structure_is_from": "the Materials Project"}], "energy_above_that_mixture_meV_per_atom": 72}, "structure": {"origin_choice": 2, "cell": {"a": 4.528, "b": 7.228, "c": 6.165}, "sites": [["Ba", "2a", 0.25, 0.25, 0.1442], ["Mg", "2b", 0.25, 0.75, 0.3813], ["Pd", "4e", 0.25, 0.0547, 0.6281]], "relaxed_in": "r²SCAN", "before_relaxation": {"source": "a calculated one from the Alexandria database", "space_group": "Pmmn", "origin_choice": 2, "cell": {"a": 4.556, "b": 7.302, "c": 6.195}, "sites": [["Ba", "2a", 0.25, 0.25, 0.1438], ["Mg", "2b", 0.25, 0.75, 0.3806], ["Pd", "4e", 0.25, 0.0546, 0.6302]]}}, "notes_on_the_results": {"notes": ["No lower state came from starting with parallel spins."]}, "run_times": {"relaxation_and_ground_state": ["The learned potential PET-MAD, first guess at the structure, which DFT may not use (8 atoms): 13 s on 4 vCPUs (Intel Xeon).", "r²SCAN single point, 5 runs (8 atoms): from 15 s (48 k-points, spin-polarised) to 40 s (420 k-points) on 4 vCPUs (Intel Xeon), summing to 2.1 min.", "r²SCAN relaxation (8 atoms, 200 k-points, 5 steps): 11 s on 16 vCPUs (Intel Xeon).", "r²SCAN single point with band energies (8 atoms, 240 k-points, bands at 212 k-points): 14 s on 16 vCPUs (Intel Xeon).", "Together these used 16 vCPU-minutes."]}}